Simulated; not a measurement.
{"formula": "Ca2Pd6Sb", "space_group": "C2/m", "property": "orbital make-up of the electronic states", "method": {"name": "r²SCAN, with Löwdin's projections of the states", "program": "our DFT code", "known_error": "In our tests on 61 crystals, our DFT code and VASP agreed within 0.05 eV on a centre and 1 point on a share nine times in ten, but another choice of orbitals often changes a share by 10 to 60% of itself, and typically moves a centre by 0.1 eV, or by 0.3 for an early metal's d and 0.7 for a metal's p."}, "notes": ["Our DFT code projects the states on free atoms' orbitals, made orthogonal by Löwdin's method, and our own script averages over energy, so counts and shares are approximate.", "A shell's centre is the mean energy of the middle 80% of its filled states, over all its element's atoms, and its marks are the means around their 10% and 90% points. Its count includes its share of the bonds, so a formally empty shell has one too.", "Energies are from the Fermi level, and states are counted down to −12 eV, or −17 for Sb 5s and Sb 5p. A shell may have gaps between its marks, so its centre is a mean and needn't be a level. Weight in a distant band can pull a mark far out, and the centre too.", "Densities of states are of both spins, and are converged to about 5%, except beside narrow peaks and in dips. Those at the Fermi level are averaged over about 0.1 eV, so beside a steep edge they take in its tail.", "The rest of the states lies in shells that aren't named, such as most elements' outer s, or in no orbital, as between the atoms. Most metals' empty p shells aren't projected on, so their neighbours' counts and shares take in part of that weight.", "The empty d shell of Ca is projected on for the shares, and not for the counts.", "The d shell of Ca is wide enough to take in part of the neighbours' states, so its weight at the Fermi level can be too high.", "These states are calculated without spin–orbit coupling, which would split Sb 5p."], "values": {"filled_shells": {"Pd 4d": {"electrons_per_atom": 9.5, "centre_eV": -2.83, "lower_mark_eV": -4.4, "upper_mark_eV": -1.3}, "Sb 5s": {"electrons_per_atom": 1.6, "centre_eV": -10.47, "lower_mark_eV": -11.0, "upper_mark_eV": -3.7}, "Sb 5p": {"electrons_per_atom": 3.4, "centre_eV": -4.37, "lower_mark_eV": -5.9, "upper_mark_eV": -1.0}}, "states_at_the_fermi_level_per_eV_per_atom": 0.45, "mean_states_per_eV_per_atom_in_ranges_from_the_fermi_level": {"−1.5 to 0 eV": 0.72, "−0.3 to 0 eV": 0.39, "0 to 0.3 eV": 0.48, "0 to 1.5 eV": 0.37}, "shares_at_the_fermi_level_percent": {"Pd 4d": 44, "Sb 5p": 17, "Ca 3d": 10, "Sb 5s": 2, "the rest": 28}, "states_at_the_fermi_level_per_eV_per_atom_of_its_element": {"Ca 3d": 0.2, "Pd 4d": 0.3, "Sb 5s": 0.084, "Sb 5p": 0.69}}, "structure": {"cell": {"a": 9.91, "b": 5.695, "c": 6.275, "beta": 104.43}, "sites": [["Ca", "4i", 0.3586, 0, 0.1642], ["Pd", "4i", 0.1202, 0, 0.6817], ["Pd", "8j", 0.1391, 0.2614, 0.3203], ["Sb", "2a", 0, 0, 0]], "relaxed_in": "r²SCAN", "starting_structure": "a calculated one from the Alexandria database"}, "ground_state": {"method": "r²SCAN", "program": "our DFT code", "energy_above_hull_meV_per_atom": 31, "magnetic_order": "none"}, "notes_on_the_results": {"notes": ["Within 1.5 eV of the Fermi level the density of states, per eV and atom and averaged over about 0.1 eV, is highest (1.46) at the lower end of that range. Within 1.5 eV of the Fermi level it is lowest (0.16) at +0.75 eV."]}, "run_times": {"this_property": ["Our DFT code, r²SCAN single point with density of states, 2 runs (9 atoms, 384 k-points, 2,156-point k-mesh for the density of states): 42 to 47 s each on 16 vCPUs (AMD EPYC).", "Of these, the runs added for the analysis of the shells (methods run: r²SCAN) used 13 vCPU-minutes.", "Of these, the runs added for the analysis of the Fermi level (methods run: r²SCAN) used 11 vCPU-minutes.", "A calculation may also rest on runs that weren't added for it."]}}